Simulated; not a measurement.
{"formula": "TiMnRuIr", "space_group": "F-43m", "property": "optical response and colour of a metal", "method": {"name": "r²SCAN", "program": "dft", "known_error": "In our tests on 21 metals, its reflectance near 633 nm missed the measured one by 4 percentage points in the median, but by 19 to 28 in copper, TiN and AuAl₂, and in an earlier test by 38 in VN."}, "notes": ["The spectrum is that of independent particles, without local fields or spin–orbit coupling. The free electrons' damping isn't calculated, but taken as 0.1 eV. The transitions between bands are smeared by 0.1 eV, and their lifetimes, which would smooth peaks and dips, are left out.", "A reflectance is a flat surface's at normal incidence, and the colour is that of its mirror reflection in daylight. They and ε are means over polarisations. The film is free-standing and has that mean ε, and the sunlight is AM1.5G. The sphere is far smaller than the wavelength, and a value for a range is a mean over photon energy. The dip is the lowest clear local minimum from 390 to 750 nm, and its place is only rough.", "These are the figures of the magnetic order that is given, and can change much with that order. The plasma energy and colour can be far off if the moments are false. Its magnetic order, with its orbitals, has less symmetry than the structure, and so adds to any difference between polarisations. Domains, or warmth, would average that part out.", "The lowest plasmon is taken as the first energy at which ε₁ rises through zero with an ε₂ under 2, or under 5 if that zero is sharp. The strongest peak of energy loss can lie far higher. Over 8 eV ε₁ often grazes zero, so the plasmon can be many eV wide, and another zero could have counted. Its energy hasn't been tested against measurement.", "The remaining notes are on the crystal's structure and ground state.", "A non-collinear magnetic order, of which none was calculated, may be lower.", "r²SCAN can give a metal moments that are too large, or that the real one lacks, and can choose the wrong order."], "caution": "The crystal's structure or ground state is in some doubt; see the notes after the results.", "values": {"unscreened_plasma_energy_of_free_electrons_eV": 3.86, "lowest_plasmon_eV": 10.79, "interband_onset_eV": null, "reflectance_percent": {"450 nm": 58, "550 nm": 59, "633 nm": 55, "650 nm": 55}, "permittivity_at_633_nm": {"ε1": 15, "ε2": 29}, "dip_in_reflectance": {"wavelength_nm": 650, "reflectance_percent": 55}, "interband_ε2": {"0.5 eV": 54, "0.75 eV": 14, "1 eV": 24, "1.25 eV": 37, "1.5 eV": 33, "2 eV": 30, "3 eV": 29, "5 eV": 11}, "colour_CIELAB": {"L*": 81, "a*": -2, "b*": 0, "C*": 2}, "sunlight_absorbed_by_an_opaque_piece_percent": 42, "daylight_through_a_10_nm_film_percent": 12, "width_of_hyperbolic_range_eV": null, "absorption_of_a_small_sphere_in_water_um2_per_um3": {"400 to 700 nm": 7.7, "700 to 1350 nm": 3.2}, "mean_interband_ε2_from_800_to_2500_nm": 28}, "structure": {"cell": {"a": 6.107}, "sites": [["Ti", "4a", 0, 0, 0], ["Mn", "4b", 0.5, 0.5, 0.5], ["Ru", "4c", 0.25, 0.25, 0.25], ["Ir", "4d", 0.75, 0.75, 0.75]], "relaxed_in": "r²SCAN", "starting_structure": "a calculated one from the Alexandria database"}, "ground_state": {"method": "r²SCAN", "program": "dft", "energy_above_hull_meV_per_atom": 23, "magnetic_order": "antiferromagnetic"}, "notes_on_the_results": {"notes": ["The free electrons' plasma energy is 3.86 eV (4.0 at 35° from a, 4.0 at 45° from b and 3.6 at 55° from a). The mean ε₁ first rises through zero at 0.78 eV, but with an ε₂ of 16 that is too damped to count as a plasmon. The lowest zero that is sharp, or has little loss, is the plasmon at 10.79 eV.", "Up to 8 eV, the mean ε₂ of the transitions between bands has a local peak of 38 at 1.3 eV. It is already over 1 at 0.3 eV, the lowest energy that is looked at, so no onset is given. A clear window, in which it stays under 1 just above the plasmon, is looked for only where the plasmon lies under 5 eV.", "At 633 nm, depending on the polarisation, the reflectance runs from 54 to 57%, a contrast of 4 points by the unrounded values.", "Between 0.5 and 5 eV, a small sphere of it in water absorbs with its most prominent peak at 0.78 eV, where its cross-section for each volume is 4.9 μm² per μm³ and ε is −1.7 + 17i for the polarisation that absorbs most. By 5 eV that cross-section has risen further, to 44. The sphere's plasmon needs ε₁ near −3.5 and a small ε₂.", "From 2.96 eV to 3.13 eV, ε₁ is negative for one polarisation and positive for another. But to count as hyperbolic it has to be larger in size than ε₂ in both, and no such range is 0.05 eV wide. Within that stretch it comes nearest at 3.09 eV, where ε is −0.85 + 29i at 45° from c and 1.1 + 28i at 55° from a.", "The order of its spins splits polarisations that the structure makes alike, so its contrast between polarisations and any hyperbolic range may owe something to that order, and aren't given as values.", "The remaining notes are on the crystal's structure and ground state.", "In its magnetic order, a distortion strains the crystal by up to 0.4% and shifts atoms by up to 0.01 Å, which is averaged out in the structure that is given."]}, "run_times": {"this_property": ["r²SCAN single point with independent-particle optics (8 atoms, 864 k-points, 137 bands, k·p interpolation between the k-points, spin-polarised): 43 s on 16 vCPUs (AMD EPYC)."]}}